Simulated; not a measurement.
{"formula": "BaAg2S2", "space_group": "I4/mmm", "property": "relaxed structure and formation energy", "method": {"name": "r²SCAN", "program": "dft", "known_error": "On compounds other than oxides and halides in our tests, it missed measured formation enthalpies by 0.06 eV per atom and volumes by 1.6% on average. Its competing phases and elements may have used any of our builds. Put on one zero, their energies agreed within 0.13 meV per atom in nine of ten, but about one magnetic run in fifty ended in another state."}, "notes": ["A learned potential took the relaxation's first steps, and DFT finished it. No distortion of lower symmetry was looked for, except any that an order of spins or orbitals brings, so the crystal may be unstable against one.", "The hull is built from a list of measured and predicted phases of these elements, in the same method. Most of those were relaxed by a learned potential and then loosely by DFT, which in a few left the potential's cell as it was.", "In our tests the cohesive energies of 22 transition metals missed by 0.4 eV per atom on average, and a compound carries its elements' errors in proportion.", "The formation energy is relative to fcc Ag, bcc Ba and orthorhombic S₈.", "r²SCAN puts Cu's and Ag's filled d levels too high, so such a compound's gap is typically 0.6 to 1.1 eV too narrow, and can close."], "caution": "Some of these results are doubtful; see the notes after them.", "structure": {"cell": {"a": 4.075, "c": 13.706}, "sites": [["Ag", "4d", 0, 0.5, 0.25], ["Ba", "2a", 0, 0, 0], ["S", "4e", 0, 0, 0.3774]], "relaxed_in": "r²SCAN", "before_relaxation": {"source": "a calculated one from the Open Quantum Materials Database", "space_group": "I4/mmm", "cell": {"a": 4.137, "c": 13.533}, "sites": [["Ag", "4d", 0, 0.5, 0.25], ["Ba", "2a", 0, 0, 0], ["S", "4e", 0, 0, 0.3784]]}}, "values": {"formation_energy_eV_per_atom": -1.035, "energy_above_hull_meV_per_atom": 44, "cohesive_energy_eV_per_atom": 3.77, "band_gap_eV": 1.38, "gap_is_direct": false, "least_direct_gap_eV": 1.49, "density_g_per_cm3": 6.09, "volume_Å3_per_atom": 22.76, "magnetic_order": "none", "dimensions_of_bonding": 3, "is_polar": false, "nearest_neighbours_Å": {"Ag–S": 2.68, "Ba–S": 3.34}, "neighbours": {"Ag": "4 S at 2.68 Å and 4 Ag at 2.88 Å [AgS₄ tetrahedron, angles 99 to 115°]", "Ba": "8 S at 3.34 Å [BaS₈ cube]", "S": "4 Ag at 2.68 Å and 4 Ba at 3.34 Å"}, "shortest_distances_of_other_pairs_Å": {"Ag–Ba": 3.99}, "lowest_mixture_of_other_formulas": [{"formula": "BaAg8S5", "space_group": "P2_1/m", "share_of_atoms": 0.7, "formation_energy_eV_per_atom": -0.473, "structure_is_from": "the Materials Project"}, {"formula": "BaS", "space_group": "Fm-3m", "share_of_atoms": 0.3, "formation_energy_eV_per_atom": -2.428, "structure_is_from": "the Materials Project"}], "energy_above_that_mixture_meV_per_atom": 25}, "measured": ["Measured on BaAg2S2 (P-3m1): volume 23.97 Å³/atom (diffraction)."], "notes_on_the_results": {"notes": ["Through its 4 S, Ag shares edges with 4 Ag and 4 Ba, and corners with 4 Ag (Ag–S–Ag 99°) and 8 Ba. Through its 8 S, Ba shares faces with 4 Ba, edges with 8 Ag and 4 Ba, and corners with 16 Ag.", "The crystal lies 44 meV per atom above another structure of this formula, one from our own calculations in space group R-3. That structure has a formation energy of −1.079 eV per atom and 26.1 Å³ per atom, and is listed with 15 atoms in its primitive cell. On its own mesh of k-points, that structure's gap is 2.4 eV in r²SCAN.", "Another structure of this formula, a measured one (COD 1509711) in space group P-3m1, lies 18 meV per atom below the crystal.", "The relaxed crystal is itself among the listed phases, one built by analogy with a form of BaCu₂S₂.", "No moments survive from a start with parallel spins.", "The band gap is indirect, from a point near k = (0.14, 0.14, 1) to Γ. The least direct gap lies at Γ. Here k is in the reciprocal axes of the conventional cell."]}, "run_times": {"relaxation_and_ground_state": ["The learned potential PET-MAD, first guess at the structure, which DFT may not use (5 atoms): 17 s on 4 vCPUs (AMD EPYC).", "r²SCAN single point, 2 runs (5 atoms): 6 s (72 k-points, spin-polarised) and 7 s (400 k-points) on 4 vCPUs (AMD EPYC).", "r²SCAN relaxation (5 atoms, 72 k-points, 4 steps): 7 s on 4 vCPUs (AMD EPYC).", "r²SCAN single point with band energies, 2 runs (5 atoms, 72 k-points): 5 s (bands at 17 k-points) and 10 s (bands at 61 k-points) on 4 vCPUs (AMD EPYC).", "Together these used 3.5 vCPU-minutes."]}}